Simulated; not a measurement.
{"series": "Ions by the loss of X from CX, in the gas", "what_changes": "the ligand X", "about": "These values are gathered from the members' own records, and the series may have further members that aren't given here. A pair of members is compared in the methods that have both. The methods disagree on it if two put it in opposite orders, each by more than any stated margin, and it's otherwise too close to tell if one is within that margin. Signs are counted likewise. A percentage is null where the mean size is within the margin. Agreement between methods doesn't show that they're right.", "quantities": [{"quantity": "the threshold at 0 K of dissociative attachment, with the electron on what is lost, in eV", "methods_and_checks": ["A threshold is the least energy that an electron has to bring for the parts at rest, with no barrier or resonance calculated, and a negative one means that the step gives out energy. Single points in PySCF, in a triple-zeta basis with diffuse functions (quadruple zeta for CCSD(T)), on ωB97X-D3(BJ) structures, with a shared spin–orbit shift and, unless the value is vertical, zero-point energy. A member may never have been made. Each ion has the lowest form that any start reached. Other isomers weren't searched for, and may lie lower. Thresholds of attachment aren't checked against measurements."], "members": [{"member": "e⁻ + CH → C + H⁻ (X = H)", "ωB97M-V": 2.7, "PBE0-D3(BJ)": 2.83, "r²SCAN-D4": 2.66, "B2GP-PLYP-D3(BJ)": 2.85, "CCSD(T)": 2.7}, {"member": "e⁻ + CMe → C + CH3⁻ (X = Me)", "ωB97M-V": 3.74, "PBE0-D3(BJ)": 3.91, "r²SCAN-D4": 3.77, "B2GP-PLYP-D3(BJ)": 3.65, "CCSD(T)": 3.56}, {"member": "e⁻ + CF → C + F⁻ (X = F)", "ωB97M-V": 2.4, "PBE0-D3(BJ)": 2.53, "r²SCAN-D4": 2.46, "B2GP-PLYP-D3(BJ)": 2.24, "CCSD(T)": 2.26}, {"member": "e⁻ + CCl → C + Cl⁻ (X = Cl)", "ωB97M-V": 0.6, "PBE0-D3(BJ)": 0.79, "r²SCAN-D4": 0.73, "B2GP-PLYP-D3(BJ)": 0.52, "CCSD(T)": 0.55}, {"member": "e⁻ + CBr → C + Br⁻ (X = Br)", "ωB97M-V": 0.08, "PBE0-D3(BJ)": 0.3, "r²SCAN-D4": 0.26, "B2GP-PLYP-D3(BJ)": 0.04, "CCSD(T)": 0.06}, {"member": "e⁻ + CI → C + I⁻ (X = I)", "ωB97M-V": -0.37, "PBE0-D3(BJ)": -0.1, "r²SCAN-D4": -0.12, "B2GP-PLYP-D3(BJ)": -0.33, "CCSD(T)": -0.3}, {"member": "e⁻ + C(OH) → C + OH⁻ (X = OH, hydroxo)", "ωB97M-V": 3.88, "PBE0-D3(BJ)": 4.06, "r²SCAN-D4": 3.95, "B2GP-PLYP-D3(BJ)": 3.71, "CCSD(T)": 3.66}], "agreement": {"margin": 0.05, "all methods": {"on_each_member's_sign": {"agree": 6, "disagree": 0, "too_close_to_tell": 1}, "on_each_pair's_order": {"agree": 21, "disagree": 0}}, "PBE0-D3(BJ) against ωB97M-V": {"on_each_member's_sign": {"agree": 7, "disagree": 0}, "on_each_pair's_order": {"agree": 21, "disagree": 0}, "mean_difference": 0.184, "mean_absolute_difference_as_percent_of_the_mean_size": 9.4, "mean_absolute_difference_in_changes_between_members_as_percent_of_their_mean_size": 2.8}, "r²SCAN-D4 against ωB97M-V": {"on_each_member's_sign": {"agree": 7, "disagree": 0}, "on_each_pair's_order": {"agree": 21, "disagree": 0}, "mean_difference": 0.0971, "mean_absolute_difference_as_percent_of_the_mean_size": 5.5, "mean_absolute_difference_in_changes_between_members_as_percent_of_their_mean_size": 5.6}, "B2GP-PLYP-D3(BJ) against ωB97M-V": {"on_each_member's_sign": {"agree": 6, "disagree": 0, "too_close_to_tell": 1}, "on_each_pair's_order": {"agree": 21, "disagree": 0}, "mean_difference": -0.05, "mean_absolute_difference_as_percent_of_the_mean_size": 5.3, "mean_absolute_difference_in_changes_between_members_as_percent_of_their_mean_size": 6.4}, "CCSD(T) against ωB97M-V": {"on_each_member's_sign": {"agree": 7, "disagree": 0}, "on_each_pair's_order": {"agree": 21, "disagree": 0}, "mean_difference": -0.0771, "mean_absolute_difference_as_percent_of_the_mean_size": 4.9, "mean_absolute_difference_in_changes_between_members_as_percent_of_their_mean_size": 6.1}}}, {"quantity": "the threshold at 0 K of dissociative ionisation, in eV", "methods_and_checks": ["A threshold is the least energy that an electron has to bring for the parts at rest, with no barrier or resonance calculated, and a negative one means that the step gives out energy. Single points in PySCF, in a triple-zeta basis with diffuse functions (quadruple zeta for CCSD(T)), on ωB97X-D3(BJ) structures, with a shared spin–orbit shift and, unless the value is vertical, zero-point energy. A member may never have been made. Each ion has the lowest form that any start reached. Other isomers weren't searched for, and may lie lower. The check that follows covers only the members that are marked as within it. On 16 measured thresholds of dissociative ionisation (of halomethanes, three hydrides and three carbonyls), ωB97M-V is off by a mean of 0.25 eV (2.1%), which passes the limit of 3% that was set beforehand, as do its trends."], "members": [{"member": "e⁻ + CH → C⁺ + H + 2 e⁻ (X = H)", "ωB97M-V": 14.76, "PBE0-D3(BJ)": 14.92, "r²SCAN-D4": 15.0, "B2GP-PLYP-D3(BJ)": 14.68, "CCSD(T)": 14.62}, {"member": "e⁻ + CMe → C⁺ + CH3 + 2 e⁻ (X = Me)", "ωB97M-V": 15.1, "PBE0-D3(BJ)": 15.35, "r²SCAN-D4": 15.31, "B2GP-PLYP-D3(BJ)": 14.93, "CCSD(T)": 14.82}, {"member": "e⁻ + CF → C⁺ + F + 2 e⁻ (X = F)", "ωB97M-V": 17.04, "PBE0-D3(BJ)": 17.25, "r²SCAN-D4": 17.41, "B2GP-PLYP-D3(BJ)": 16.91, "CCSD(T)": 16.81}, {"member": "e⁻ + CCl → C⁺ + Cl + 2 e⁻ (X = Cl)", "ωB97M-V": 15.49, "PBE0-D3(BJ)": 15.82, "r²SCAN-D4": 15.97, "B2GP-PLYP-D3(BJ)": 15.35, "CCSD(T)": 15.27}, {"member": "e⁻ + CBr → C⁺ + Br + 2 e⁻ (X = Br)", "ωB97M-V": 14.62, "PBE0-D3(BJ)": 15.08, "r²SCAN-D4": 15.26, "B2GP-PLYP-D3(BJ)": 14.6, "CCSD(T)": 14.52}, {"member": "e⁻ + CI → C⁺ + I + 2 e⁻ (X = I)", "ωB97M-V": 13.86, "PBE0-D3(BJ)": 14.38, "r²SCAN-D4": 14.55, "B2GP-PLYP-D3(BJ)": 13.91, "CCSD(T)": 13.84}, {"member": "e⁻ + C(OH) → C⁺ + OH + 2 e⁻ (X = OH, hydroxo)", "ωB97M-V": 16.89, "PBE0-D3(BJ)": 17.15, "r²SCAN-D4": 17.22, "B2GP-PLYP-D3(BJ)": 16.77, "CCSD(T)": 16.64}], "agreement": {"margin": 0.05, "all methods": {"on_each_member's_sign": {"agree": 7, "disagree": 0}, "on_each_pair's_order": {"agree": 19, "disagree": 1, "too_close_to_tell": 1}}, "PBE0-D3(BJ) against ωB97M-V": {"on_each_member's_sign": {"agree": 7, "disagree": 0}, "on_each_pair's_order": {"agree": 20, "disagree": 1}, "mean_difference": 0.313, "mean_absolute_difference_as_percent_of_the_mean_size": 2.0, "mean_absolute_difference_in_changes_between_members_as_percent_of_their_mean_size": 11.2}, "r²SCAN-D4 against ωB97M-V": {"on_each_member's_sign": {"agree": 7, "disagree": 0}, "on_each_pair's_order": {"agree": 19, "disagree": 1, "too_close_to_tell": 1}, "mean_difference": 0.423, "mean_absolute_difference_as_percent_of_the_mean_size": 2.7, "mean_absolute_difference_in_changes_between_members_as_percent_of_their_mean_size": 16.1}, "B2GP-PLYP-D3(BJ) against ωB97M-V": {"on_each_member's_sign": {"agree": 7, "disagree": 0}, "on_each_pair's_order": {"agree": 21, "disagree": 0}, "mean_difference": -0.0871, "mean_absolute_difference_as_percent_of_the_mean_size": 0.7, "mean_absolute_difference_in_changes_between_members_as_percent_of_their_mean_size": 6.4}, "CCSD(T) against ωB97M-V": {"on_each_member's_sign": {"agree": 7, "disagree": 0}, "on_each_pair's_order": {"agree": 21, "disagree": 0}, "mean_difference": -0.177, "mean_absolute_difference_as_percent_of_the_mean_size": 1.2, "mean_absolute_difference_in_changes_between_members_as_percent_of_their_mean_size": 7.9}}}, {"quantity": "the threshold at 0 K of dissociative attachment, with the electron on what remains, in eV", "methods_and_checks": ["A threshold is the least energy that an electron has to bring for the parts at rest, with no barrier or resonance calculated, and a negative one means that the step gives out energy. Single points in PySCF, in a triple-zeta basis with diffuse functions (quadruple zeta for CCSD(T)), on ωB97X-D3(BJ) structures, with a shared spin–orbit shift and, unless the value is vertical, zero-point energy. A member may never have been made. Each ion has the lowest form that any start reached. Other isomers weren't searched for, and may lie lower. Thresholds of attachment aren't checked against measurements."], "members": [{"member": "e⁻ + CH → C⁻ + H (X = H)", "ωB97M-V": 2.13, "PBE0-D3(BJ)": 2.0, "r²SCAN-D4": 1.85, "B2GP-PLYP-D3(BJ)": 2.18, "CCSD(T)": 2.18}, {"member": "e⁻ + CMe → C⁻ + CH3 (X = Me)", "ωB97M-V": 2.47, "PBE0-D3(BJ)": 2.43, "r²SCAN-D4": 2.16, "B2GP-PLYP-D3(BJ)": 2.43, "CCSD(T)": 2.37}, {"member": "e⁻ + CF → C⁻ + F (X = F)", "ωB97M-V": 4.42, "PBE0-D3(BJ)": 4.34, "r²SCAN-D4": 4.26, "B2GP-PLYP-D3(BJ)": 4.41, "CCSD(T)": 4.36}, {"member": "e⁻ + CCl → C⁻ + Cl (X = Cl)", "ωB97M-V": 2.86, "PBE0-D3(BJ)": 2.9, "r²SCAN-D4": 2.82, "B2GP-PLYP-D3(BJ)": 2.85, "CCSD(T)": 2.83}, {"member": "e⁻ + CBr → C⁻ + Br (X = Br)", "ωB97M-V": 1.99, "PBE0-D3(BJ)": 2.16, "r²SCAN-D4": 2.11, "B2GP-PLYP-D3(BJ)": 2.1, "CCSD(T)": 2.08}, {"member": "e⁻ + CI → C⁻ + I (X = I)", "ωB97M-V": 1.23, "PBE0-D3(BJ)": 1.46, "r²SCAN-D4": 1.4, "B2GP-PLYP-D3(BJ)": 1.41, "CCSD(T)": 1.4}, {"member": "e⁻ + C(OH) → C⁻ + OH (X = OH, hydroxo)", "ωB97M-V": 4.26, "PBE0-D3(BJ)": 4.23, "r²SCAN-D4": 4.07, "B2GP-PLYP-D3(BJ)": 4.27, "CCSD(T)": 4.2}], "agreement": {"margin": 0.05, "all methods": {"on_each_member's_sign": {"agree": 7, "disagree": 0}, "on_each_pair's_order": {"agree": 19, "disagree": 1, "too_close_to_tell": 1}}, "PBE0-D3(BJ) against ωB97M-V": {"on_each_member's_sign": {"agree": 7, "disagree": 0}, "on_each_pair's_order": {"agree": 20, "disagree": 1}, "mean_difference": 0.0229, "mean_absolute_difference_as_percent_of_the_mean_size": 3.7, "mean_absolute_difference_in_changes_between_members_as_percent_of_their_mean_size": 11.2}, "r²SCAN-D4 against ωB97M-V": {"on_each_member's_sign": {"agree": 7, "disagree": 0}, "on_each_pair's_order": {"agree": 19, "disagree": 1, "too_close_to_tell": 1}, "mean_difference": -0.0986, "mean_absolute_difference_as_percent_of_the_mean_size": 6.6, "mean_absolute_difference_in_changes_between_members_as_percent_of_their_mean_size": 16.1}, "B2GP-PLYP-D3(BJ) against ωB97M-V": {"on_each_member's_sign": {"agree": 7, "disagree": 0}, "on_each_pair's_order": {"agree": 21, "disagree": 0}, "mean_difference": 0.0414, "mean_absolute_difference_as_percent_of_the_mean_size": 2.1, "mean_absolute_difference_in_changes_between_members_as_percent_of_their_mean_size": 6.5}, "CCSD(T) against ωB97M-V": {"on_each_member's_sign": {"agree": 7, "disagree": 0}, "on_each_pair's_order": {"agree": 21, "disagree": 0}, "mean_difference": 0.00857, "mean_absolute_difference_as_percent_of_the_mean_size": 2.9, "mean_absolute_difference_in_changes_between_members_as_percent_of_their_mean_size": 8.2}}}]}